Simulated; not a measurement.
{"formula": "Nb8V", "space_group": "I4/mmm", "property": "orbital make-up of the electronic states", "method": {"name": "r²SCAN, with Löwdin's projections of the states", "program": "our DFT code", "known_error": "In our tests on 61 crystals, our DFT code and VASP agreed within 0.05 eV on a centre and 1 point on a share nine times in ten, but another choice of orbitals often changes a share by 10 to 60% of itself, and typically moves a centre by 0.1 eV, or by 0.3 for an early metal's d and 0.7 for a metal's p."}, "notes": ["Our DFT code projects the states on free atoms' orbitals, made orthogonal by Löwdin's method, and our own script averages over energy, so counts and shares are approximate.", "A shell's centre is the mean energy of the middle 80% of its filled states, over all its element's atoms, and its marks are the means around their 10% and 90% points. Its count includes its share of the bonds, so a formally empty shell has one too.", "Energies are from the Fermi level, and states are counted down to −17 eV. A shell may have gaps between its marks, so its centre is a mean and needn't be a level. Weight in a distant band can pull a mark far out, and the centre too.", "Densities of states are of both spins, and are converged to about 5%, except beside narrow peaks and in dips. Those at the Fermi level are averaged over about 0.1 eV, so beside a steep edge they take in its tail.", "The rest of the states lies in shells that aren't named, such as most elements' outer s, or in no orbital, as between the atoms. Most metals' empty p shells aren't projected on, so their neighbours' counts and shares take in part of that weight.", "The remaining notes are on the crystal's structure and ground state.", "r²SCAN can give a metal moments that are too large, or that the real one lacks, and can choose the wrong order."], "caution": "The crystal's structure or ground state is in some doubt; see the notes after the results.", "structure": {"cell": {"a": 9.827, "c": 3.287}, "sites": [["Nb", "8h", 0.3365, 0.3365, 0], ["Nb", "8i", 0.33, 0, 0], ["V", "2a", 0, 0, 0]], "relaxed_in": "r²SCAN", "starting_structure": "a calculated one from the Alexandria database"}, "values": {"filled_shells": {"Nb 4d": {"electrons_per_atom": 4.3, "centre_eV": -1.69, "lower_mark_eV": -3.3, "upper_mark_eV": -0.3}, "V 3d": {"electrons_per_atom": 3.8, "centre_eV": -1.44, "lower_mark_eV": -2.9, "upper_mark_eV": -0.3}}, "states_at_the_fermi_level_per_eV_per_atom": 1.23, "mean_states_per_eV_per_atom_in_ranges_from_the_fermi_level": {"−1.5 to 0 eV": 1.47, "−0.3 to 0 eV": 1.55, "0 to 0.3 eV": 1.01, "0 to 1.5 eV": 0.68}, "shares_at_the_fermi_level_percent": {"Nb 4d": 76, "V 3d": 10, "the rest": 15}, "states_at_the_fermi_level_per_eV_per_atom_of_its_element": {"Nb 4d": 1.05, "V 3d": 1.06}}, "ground_state": {"method": "r²SCAN", "program": "our DFT code", "energy_above_hull_meV_per_atom": 24, "magnetic_order": "antiferromagnetic"}, "notes_on_the_results": {"notes": ["Within 1.5 eV of the Fermi level the density of states, per eV and atom and averaged over about 0.1 eV, is highest (1.85) at the lower end of that range. Within 1.5 eV of the Fermi level it is lowest (0.46) at +0.90 eV.", "The remaining notes are on the crystal's structure and ground state.", "A non-collinear magnetic order, of which none was calculated, is likely to be lower."]}, "run_times": {"this_property": ["Our DFT code, r²SCAN single point with density of states (36 atoms, 100 k-points, 567-point k-mesh for the density of states, spin-polarised): 7.9 min on 16 vCPUs (AMD EPYC)."]}}